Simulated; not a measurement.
{"formula": "Mg2HgCdSe4", "space_group": "I-42m", "property": "quasiparticle band gap", "method": {"name": "G₀W₀ from r²SCAN, without phonons or spin–orbit coupling, but for the values that name the coupling", "program": "dft", "known_error": "In our tests on 16 semiconductors with heavy atoms, none an oxide, G₀W₀ from r²SCAN missed the measured band gap by 0.2 eV on average without spin–orbit coupling, and by 0.13 with it."}, "notes": ["For the gap with spin–orbit coupling, each band edge is moved as the coupling moves it in r²SCAN.", "The DFT code gives the quasiparticle levels, and our own scripts extrapolate them in plane waves and k-points and interpolate them onto a denser mesh of k-points."], "structure": {"cell": {"a": 6.047, "c": 11.946}, "sites": [["Mg", "4d", 0, 0.5, 0.25], ["Hg", "2a", 0, 0, 0], ["Cd", "2b", 0, 0, 0.5], ["Se", "8i", 0.2481, 0.2481, 0.3686]], "relaxed_in": "r²SCAN+rVV10", "starting_structure": "a calculated one from the Alexandria database"}, "values": {"band_gap_eV": 2.38, "gap_type": "direct", "valence_top_at": "Γ", "conduction_bottom_at": "Γ", "least_direct_gap_eV": 2.38, "numerical_error_eV": 0.06, "quasiparticle_weight_at_valence_top": 0.77, "quasiparticle_weight_at_conduction_bottom": 0.8, "gap_between_the_same_states_in_r²SCAN_eV": 1.55, "gap_between_the_same_states_with_bare_exchange_eV": 7.2, "band_gap_with_spin_orbit_eV": 2.28, "least_direct_gap_with_spin_orbit_eV": 2.28}, "ground_state": {"method": "r²SCAN+rVV10", "program": "dft", "energy_above_hull_meV_per_atom": 26, "band_gap_eV": 1.5, "band_gap_with_spin_orbit_eV": 1.39, "magnetic_order": "none"}, "notes_on_the_results": {"notes": ["G₀W₀ starts from r²SCAN without rVV10, whose gap on this structure is 1.55 eV.", "On 64 k-points, with the screening and the empty bands cut off at 100 eV, G₀W₀'s gap is an unconverged 2.25 eV. Extrapolating the mesh, from 32 and 64 points, changes that by +0.01 eV. Extrapolating the basis, by runs with harder PAW files and cutoffs of up to 260 eV on a coarser mesh, and by a remainder that is fitted to higher cutoffs in small cells, changes it by +0.11 eV. The numerical error is about ±0.06 eV, mostly from the basis."]}, "run_times": {"this_property": ["G₀W₀@r²SCAN quasiparticle energies with their ground state, 5 runs (8 atoms): from 12 s (4 k-points, 558 bands, 100 eV screening cutoff) to 47 s (32 k-points, 558 bands, 100 eV screening cutoff) on 4 vCPUs (AMD EPYC), summing to 2.2 min.", "G₀W₀@r²SCAN quasiparticle energies with their ground state, 2 runs (8 atoms): 28 s (4 k-points, 2,142 bands, 260 eV screening cutoff) and 28 s (4×4×4 k-mesh, 558 bands, 100 eV screening cutoff) on 16 vCPUs (AMD EPYC).", "r²SCAN+rVV10 single point with band energies, 2 runs (8 atoms, 75 k-points): 6 s (bands at 4 k-points) and 7 s (bands at 6 k-points) on 4 vCPUs (AMD EPYC).", "r²SCAN single point, 2 runs (8 atoms): 9 s (75 k-points) and 14 s (200 k-points) on 4 vCPUs (AMD EPYC).", "r²SCAN single point with band energies, 2 runs (8 atoms, 75 k-points): 8 s (bands at 3 k-points) and 26 s (bands at 49 k-points) on 4 vCPUs (AMD EPYC).", "r²SCAN+SOC single point with band energies (8 atoms, 75 k-points, with a search for the band edges over many further k-points): 14 s on 16 vCPUs (AMD EPYC).", "Together these used 32 vCPU-minutes."]}}